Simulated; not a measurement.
{"formula": "Y6Cu2Au", "space_group": "Immm", "property": "relaxed structure and formation energy", "method": {"name": "r²SCAN", "program": "dft", "known_error": "On alloys and other crystals with few anions or none in our tests, it missed measured formation enthalpies by 0.05 eV per atom and volumes by 1.5% on average. Its competing phases and elements may have used any of our builds. Put on one zero, their energies agreed within 0.13 meV per atom in nine of ten, but about one magnetic run in fifty ended in another state."}, "notes": ["A learned potential took the relaxation's first steps, and DFT finished it. No distortion of lower symmetry was looked for, except any that an order of spins or orbitals brings, so the crystal may be unstable against one.", "The values with spin–orbit coupling rest on a further run, with no atom moved. All the others leave it out.", "The hull is built from a list of measured and predicted phases of these elements, in the same method. Most of those were relaxed by a learned potential and then loosely by DFT, which in a few left the potential's cell as it was.", "In our tests the cohesive energies of 22 transition metals missed by 0.4 eV per atom on average, and a compound carries its elements' errors in proportion.", "The states at the Fermi level are averaged over about 0.1 eV.", "A label such as Y1 counts that element's sites, in the structure's order.", "The formation energy is relative to hcp Y (ferromagnetic in r²SCAN, unlike the real metal; the moments lower that metal by about 40 meV per Y atom), fcc Cu and fcc Au.", "Our list of phases has no other structure of this formula, so none was compared."], "values": {"formation_energy_eV_per_atom": -0.299, "energy_above_hull_meV_per_atom": 45, "cohesive_energy_eV_per_atom": 4.29, "band_gap_eV": 0.0, "states_at_fermi_level_per_eV_per_atom": 0.81, "unenhanced_sommerfeld_coefficient_mJ_per_K2_per_mol_of_atoms": 1.92, "density_g_per_cm3": 6.23, "volume_Å3_per_atom": 25.41, "magnetic_order": "none", "formation_energy_with_spin_orbit_eV_per_atom": -0.309, "band_gap_with_spin_orbit_eV": 0.0, "states_at_fermi_level_with_spin_orbit_per_eV_per_atom": 0.82, "dimensions_of_bonding": 3, "is_polar": false, "nearest_neighbours_Å": {"Cu–Cu": 2.36, "Y–Cu": 2.78, "Y–Au": 3.03}, "neighbours": {"Y1": "2 Cu at 2.92 and 3.32 Å, 2 Au at 3.03 and 3.10 Å and 9 Y at 3.50 to 3.66 Å", "Y2": "3 Cu (1 at 2.78 and 2 at 2.90 Å), 1 Au at 3.34 Å and 9 Y at 3.39 to 3.67 Å", "Y3": "3 Cu (2 at 3.00 and 1 at 3.15 Å), 2 Au at 3.15 and 3.80 Å and 9 Y at 3.47 to 3.67 Å", "Cu1": "1 Cu at 2.81 Å, 8 Y (4 at 2.90, 2 at 2.92 and 2 at 3.15 Å) and 1 Au at 3.47 Å", "Cu2": "1 Cu at 2.36 Å and 8 Y (2 at 2.78, 4 at 3.00 and 2 at 3.32 Å)", "Au1": "12 Y (4 at 3.10, 4 at 3.34 and 4 at 3.80 Å) [icosahedron]", "Au2": "8 Y (4 at 3.03 and 4 at 3.15 Å) and 2 Cu at 3.47 Å"}, "lowest_mixture_of_other_formulas": [{"formula": "YCu", "space_group": "Pnma", "share_of_atoms": 0.444, "formation_energy_eV_per_atom": -0.242, "structure_is_from": "the Materials Project"}, {"formula": "Y2Au", "space_group": "Pnma", "share_of_atoms": 0.333, "formation_energy_eV_per_atom": -0.709, "structure_is_from": "the Materials Project"}, {"formula": "Y", "share_of_atoms": 0.222}], "energy_above_that_mixture_meV_per_atom": 45}, "structure": {"cell": {"a": 9.529, "b": 9.752, "c": 9.844}, "sites": [["Y", "8l", 0, 0.3125, 0.2452], ["Y", "8m", 0.1984, 0, 0.1724], ["Y", "8n", 0.2756, 0.322, 0], ["Cu", "4g", 0, 0.144, 0], ["Cu", "4i", 0, 0, 0.3799], ["Au", "2b", 0, 0.5, 0.5], ["Au", "2d", 0.5, 0, 0.5]], "relaxed_in": "r²SCAN", "before_relaxation": {"source": "a calculated one from the Alexandria database", "space_group": "Immm", "cell": {"a": 9.581, "b": 9.712, "c": 9.921}, "sites": [["Y", "8l", 0, 0.3114, 0.2466], ["Y", "8m", 0.1996, 0, 0.1738], ["Y", "8n", 0.2741, 0.3212, 0], ["Cu", "4g", 0, 0.1449, 0], ["Cu", "4i", 0, 0, 0.3794], ["Au", "2b", 0, 0.5, 0.5], ["Au", "2d", 0.5, 0, 0.5]]}}, "notes_on_the_results": {"notes": ["No lower state came from starting with parallel or opposed spins."]}, "run_times": {"relaxation_and_ground_state": ["The learned potential PET-MAD, first guess at the structure, which DFT may not use (18 atoms): 40 s on 4 vCPUs (AMD EPYC).", "r²SCAN single point, 2 runs (18 atoms): 21 s (72 k-points, light settings) and 2.0 min (3×3×3 k-mesh, spin-polarised) on 4 vCPUs (Intel Xeon).", "r²SCAN single point, 16 runs (18 atoms): from 9 s to 2.6 min (both of those: 72 k-points, spin-polarised, light settings) on 16 vCPUs, summing to 9.1 min.", "r²SCAN relaxation (18 atoms, 96 k-points, 5 steps): 19 s on 16 vCPUs (AMD EPYC).", "r²SCAN single point with band energies (18 atoms, 96 k-points, bands at 107 k-points): 18 s on 16 vCPUs (AMD EPYC).", "r²SCAN single point with density of states (18 atoms, 45 k-points, 360-point k-mesh for the density of states): 12 s on 16 vCPUs (AMD EPYC).", "r²SCAN+SOC single point with density of states (18 atoms, 45 k-points, 360-point k-mesh for the density of states): 45 s on 16 vCPUs (AMD EPYC).", "Together these used 3.0 vCPU-hours."]}}